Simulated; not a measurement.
{"formula": "CoRhAs", "space_group": "Pnma", "property": "orbital make-up of the electronic states", "method": {"name": "r²SCAN, with Löwdin's projections of the states", "program": "our DFT code", "known_error": "In our tests on 61 crystals, our DFT code and VASP agreed within 0.05 eV on a centre and 1 point on a share nine times in ten, but another choice of orbitals often changes a share by 10 to 60% of itself, and typically moves a centre by 0.1 eV, or by 0.3 for an early metal's d and 0.7 for a metal's p."}, "notes": ["Our DFT code projects the states on free atoms' orbitals, made orthogonal by Löwdin's method, and our own script averages over energy, so counts and shares are approximate.", "A shell's centre is the mean energy of the middle 80% of its filled states, over all its element's atoms, and its marks are the means around their 10% and 90% points. Its count includes its share of the bonds, so a formally empty shell has one too.", "Energies are from the Fermi level, and states are counted down to −12 eV, or −17 for As 4s and As 4p. A shell may have gaps between its marks, so its centre is a mean and needn't be a level. Weight in a distant band can pull a mark far out, and the centre too.", "Densities of states are of both spins, and are converged to about 5%, except beside narrow peaks and in dips. Those at the Fermi level are averaged over about 0.1 eV, so beside a steep edge they take in its tail.", "The rest of the states lies in shells that aren't named, such as most elements' outer s, or in no orbital, as between the atoms. Most metals' empty p shells aren't projected on, so their neighbours' counts and shares take in part of that weight.", "The remaining notes are on the crystal's structure and ground state.", "A real form can lie above another if it is made at high pressure or temperature. DFT can also misrank two forms, as r²SCAN puts rutile above anatase, and hcp Co above bcc.", "r²SCAN puts the magnetic metals Cr, Fe and Co too low in energy beside many of their compounds, so one that has been made can seem unstable, most of all where that element is among its competing phases.", "r²SCAN can give a metal moments that are too large, or that the real one lacks, and can choose the wrong order."], "caution": "The crystal's structure or ground state is in some doubt; see the notes after the results.", "values": {"filled_shells": {"Co 3d": {"electrons_per_atom": 7.9, "centre_eV": -2.08, "lower_mark_eV": -4.5, "upper_mark_eV": -0.7}, "Rh 4d": {"electrons_per_atom": 8.3, "centre_eV": -2.78, "lower_mark_eV": -5.6, "upper_mark_eV": -0.8}, "As 4s": {"electrons_per_atom": 1.5, "centre_eV": -13.01, "lower_mark_eV": -13.8, "upper_mark_eV": -9.0}, "As 4p": {"electrons_per_atom": 3.5, "centre_eV": -5.61, "lower_mark_eV": -7.4, "upper_mark_eV": -2.8}}, "states_at_the_fermi_level_per_eV_per_atom": 0.52, "mean_states_per_eV_per_atom_in_ranges_from_the_fermi_level": {"−1.5 to 0 eV": 1.14, "−0.3 to 0 eV": 0.53, "0 to 0.3 eV": 0.58, "0 to 1.5 eV": 0.54}, "shares_at_the_fermi_level_percent": {"Co 3d": 52, "Rh 4d": 34, "As 4p": 8, "As 4s": 2, "the rest": 4}, "states_at_the_fermi_level_per_eV_per_atom_of_its_element": {"Co 3d": 0.81, "Rh 4d": 0.53, "As 4s": 0.038, "As 4p": 0.12}}, "structure": {"cell": {"a": 5.992, "b": 3.74, "c": 6.924}, "sites": [["Co", "4c", 0.1396, 0.25, 0.0605], ["Rh", "4c", 0.036, 0.25, 0.6674], ["As", "4c", 0.2634, 0.25, 0.3731]], "relaxed_in": "r²SCAN", "starting_structure": "a measured one from the Crystallography Open Database"}, "ground_state": {"method": "r²SCAN", "program": "our DFT code", "energy_above_hull_meV_per_atom": 115, "magnetic_order": "ferromagnetic"}, "notes_on_the_results": {"notes": ["Within 1.5 eV of the Fermi level the density of states, per eV and atom and averaged over about 0.1 eV, is highest (1.94) at −1.10 eV. It stays above half of that from −2.53 to −0.43 eV. Within 1.5 eV of the Fermi level it is lowest (0.44) at +0.90 eV.", "The remaining notes are on the crystal's structure and ground state.", "Another structure of this formula, one built by analogy with a form of NiRhAs, in space group P4/nmm, lies 6 meV per atom below the crystal."]}, "run_times": {"this_property": ["Our DFT code, r²SCAN single point with density of states (12 atoms, 300 k-points, 1,980-point k-mesh for the density of states, spin-polarised): 73 s on 16 vCPUs (AMD EPYC)."]}}